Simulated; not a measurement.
{"formula": "AgCu2PSe4", "space_group": "I-42m", "property": "point defect", "of": {"defect": "Mg on Cu's site"}, "method": {"name": "HSE06 supercell at one k-point, with the atoms held where r²SCAN left them after a search in PBEsol, and corrected for its size", "program": "VASP 6.6.1, with our DFT code for the band gap and the permittivities, and pydefect 0.10.1 for the correction", "known_error": "Twenty donors' levels were 0.13 eV from measured ones on average, but the eight deeper than 0.1 eV were 0.3 off and the worst 1.2."}, "notes": ["Charges from +1 to −1 were calculated, in a supercell of 48 atoms whose images lie 10.5 Å apart. There, at one mean-value k-point, away from Γ, VASP relaxed nine defect structures with PBEsol, and then, with r²SCAN, the best at each charge that the defect held. A relaxation stops, often at its first step in the second functional, once it is predicted to gain under 4 meV more in the first or 8 meV in the second, and that gain is counted. One that runs out of steps may have up to 50 meV left. The size correction (after Kumagai and Oba) uses a static permittivity of 12.1 to 12.3 by axis, from our DFT code's perturbation theory with r²SCAN. That functional gives this crystal a direct gap of only 0.53 eV, so the permittivity is a rough one, from a coarse k-mesh that avoids the points of high symmetry.", "Only the nearest neighbours are listed, so longer bonds may be left out.", "A shallow level's depth isn't the hybrid's own, since the model takes its mass and permittivity from the study in r²SCAN.", "The remaining notes are on the crystal's structure and ground state.", "r²SCAN puts Cu's and Ag's filled d levels too high, so such a compound's gap is typically 0.6 to 1.1 eV too narrow, and can close."], "caution": "Some of these results are doubtful; see the notes after them.", "values": {"host_band_gap_eV": 1.25, "stable_charges": [1, 0], "further_charges_may_be_stable": true, "transition_levels": [{"charges": "+1/0", "above_valence_band_eV": 1.24, "below_conduction_band_eV": 0.01, "kind": "shallow donor"}]}, "structure": {"cell": {"a": 5.788, "c": 10.389}, "sites": [["Ag", "2a", 0, 0, 0], ["Cu", "4d", 0, 0.5, 0.25], ["P", "2b", 0, 0, 0.5], ["Se", "8i", 0.2214, 0.2214, 0.3693]], "relaxed_in": "r²SCAN", "starting_structure": "a calculated one from the Alexandria database"}, "ground_state": {"method": "r²SCAN", "program": "our DFT code", "energy_above_hull_meV_per_atom": 0, "magnetic_order": "none"}, "notes_on_the_results": {"notes": ["VASP then ran HSE06 on two of the defect's structures and on the perfect cell, with the atoms held. Those are the states that were stable in r²SCAN or might become so, and the hybrid hasn't tested any other charge. The valence-band top is the perfect cell's highest level, moved by r²SCAN's step from its k-point to the true top, and the gap of 1.3 eV is HSE06's by our DFT code.", "As the Fermi level rises through the gap, the defect's charge goes from +1 to 0. (+1/0) is shallow: no deeper state of its electron was found, and a hydrogen-like model with a calculated band mass of 0.13 free-electron masses binds it by roughly 0.012 eV. No negative state was found to be stable in the gap.", "Counting from the valence-band top, the study from r²SCAN's energies, in the same gap, has (+1/0) shallow, about 0.012 eV from the conduction-band bottom by a hydrogen-like model.", "At a charge of +1, it has 4 Se at 2.54 Å, where Cu had 4 Se at 2.40 Å.", "At a charge of −1 the extra electrons spread widely from each of the search's usual starting structures that settled in PBEsol, whose conduction band lies too low. So four distorted starting structures were relaxed again at a k-point where that band lies 0.19 eV higher. The lowest structure that kept those electrons localised gave no such state back at the usual k-point, with its atoms held. A DX centre isn't ruled out."]}, "run_times": {"this_property": ["Our DFT code, r²SCAN single point (8 atoms, 75 k-points): 7 s on 4 vCPUs (AMD EPYC).", "Our DFT code, HSE06 single point with band energies (8 atoms, 5×5×5 k-mesh, bands at 4 k-points): 80 s on 16 vCPUs (AMD EPYC).", "Our DFT code, r²SCAN single point with band energies (8 atoms, 5×5×5 k-mesh, bands at 4 k-points): 10 s on 4 vCPUs (AMD EPYC).", "Our DFT code, r²SCAN DFPT permittivity and Born charges with their ground state (8 atoms, 75 k-points): 11 min on 4 vCPUs (AMD EPYC).", "Our DFT code, r²SCAN DFPT Γ-point phonons with their ground state (8 atoms, 75 k-points): 11 min on 16 vCPUs (AMD EPYC).", "pydefect, finite-size charge corrections, 10 runs: 2 to 3 s each on 4 vCPUs, summing to 23 s.", "Its runs, timed or not, include those on the perfect crystal, and the semilocal search for the defect's structures."]}}